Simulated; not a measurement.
{"property": "hyperfine couplings of a paramagnetic defect, as ESR and ENDOR would see them", "host": "α-Al₂O₃", "formula": "Al2O3", "defect": "Mn on a site of Al", "symbol": "Mn_Al", "charge": -1, "spin_S": "5/2", "method": "Every coupling is calculated by DFT, and not measured, in the plane-wave PAW program VASP 6.6.1 (a patched build), with the tensors as in Szász, Hornos, Marsman and Gali (Phys. Rev. B 88, 075202). Each is under its method's name: the screened hybrid HSE06; DD-PBE0, an unscreened hybrid with a share of 1/ε∞ = 0.322 of exact exchange (with ε∞ from r²SCAN in our DFT code); the meta-GGA r²SCAN; or the GGA PBEsol. With less exact exchange a trapped carrier tends to spread further. The cell has 190 sites, on r²SCAN's lattice from our DFT code, with the Γ point alone, a cutoff of 400 eV and the PAW files Al_GW, Mn_pv and O. The starting structure and the spin came from an earlier search over sites, shapes and spins, in r²SCAN and HSE06 in our DFT code. HSE06 relaxed it at that spin, aiming at forces under 0.05 eV/Å. Each method was then made self-consistent at that one structure and spin, from HSE06's orbitals. The contact term includes VASP's perturbative term for the core's polarisation at Mn and O, which VASP finds with a GGA's potential in every method. It leaves out the frozen core's polarisation at Al. No zero-field splitting is given, since this method can't give one for spins on heavier atoms or on separate anions. The calculation is scalar-relativistic, with no spin–orbit coupling, and so has no g shift and no orbital term. It has no vibrations either. Nuclear spins, moments and abundances are from EasySpin's table, after Stone (IAEA INDC(NDS)-0658 and 0650).", "lab_check": "For transition-metal guests' own nuclei, the method missed its check against 28 measured couplings: HSE06's median error in a coupling's size was 39%, with 8 within 30%. DD-PBE0's was 39%, r²SCAN's 51% and PBEsol's 48%. Even the 16 d³ and d⁵ ions of V to Fe, which have little orbital moment, were all too small in size in HSE06, by 30 to 57%. The 5 d⁷ and d⁸ ions of Co, Ni and Cu, whose orbital term is left out, were all too large, by 15 to 216%. For nuclei other than transition-metal guests' own, the method passed its check against 73 measured couplings of 45 centres: HSE06's median error in a coupling's size was 7%, with 65 within 30%. DD-PBE0's was 7%, r²SCAN's 10% and PBEsol's 19%. HSE06's median error in 16 measured quadrupole couplings' sizes was 8%, and 58 of 71 centres had the point group of their source's model. Signs weren't checked, and many of the measured values were read from abstracts or from others' tables. Another 8 measured centres have no finished calculation.", "known_error": "In tests in HSE06 on a few centres, the largest coupling of the atom with the most spin changed by up to 7% in a cell twice as large (5 centres, in SiC, AlN, Si₃N₄ and HfO₂), by up to 3% with a higher cutoff and finer grids (9 centres), and by under 1% when relaxed further (10). In the first two of those tests, weaker couplings changed by up to 11% and 6%. All of those were at the Γ point. For five more centres in smaller cells of InGaZnO₄, In₂O₃ and ZnO, three of them at a mean-value point, the higher cutoff and finer grids changed none by over 4%. In narrower gaps the spin reaches further, and the errors are larger: for Se⁺ in Si, in PBEsol, 512 sites on a mesh changed the nearest Si's coupling by about 20%, and a weaker one by over a factor of two. Each PAW file was tested on a few small radicals or free ions, against all-electron X2C in PySCF in the same functional, with the coupling's operator by our own code. Each isotope below has VASP's error in a for the worst test with s-like spin, and for the worst with pure p or d spin, whose a comes from polarisation alone, where there was such a test. Those errors are percentages of the all-electron HSE06 value, and a positive one lies on the side away from zero. With p or d spin, much of r²SCAN's and PBEsol's difference from HSE06 in a is this error in the core's treatment, so b and the atoms' spins compare the functionals more fairly. The field gradients weren't tested in that way. Quadrupole couplings of B, Zn, Ga, Ge and In may be somewhat off. Searching 47 defects again, with three times the random moves, found a state that was over 0.1 eV lower at 5 of their 154 stable charges (3%), all in oxides.", "definitions": "Couplings are for H = S·A·I, with the state's whole spin S, and include the sign of the isotope's magnetic moment. The isotropic part a is the contact term. The axial part b is half of the dipolar principal value of largest size, so an axial tensor has a + 2b along its axis and a − b across it. At g = 2, 28.0 MHz splits a line by 1 mT. Vzz is the electric field gradient's principal value of largest size, and η is |Vxx − Vyy|/|Vzz|. In the methods other than HSE06, b and Vzz are from the principal values whose axes lie nearest to HSE06's. An atom's spin is the net spin, in electrons, of all the space that is nearer to it than to any other atom, so a vacancy's is shared among its neighbours. The parts by angular momentum are those within its PAW sphere, which misses much of a diffuse orbital and can take in some of a neighbour's. Places are in Å from the defect's middle. They and the axes are in the Cartesian frame of the primitive cell below. A small v is a vacancy.", "notes": ["Spin lies in the d shell of Mn. Except in high-spin d⁵ and octahedral d³, the missing orbital term can change its couplings by up to a factor of three, or even their sign.", "The quadrupole coupling of Al may be somewhat too small, through its PAW file."], "structure_in_HSE06": {"in_words": "One Mn lies on a 6-fold site of Al, with 6 O at 1.99 to 2.21 Å.", "atoms_as_element_x_y_z_spin": ["Mn 0.00 0.00 0.00 4.57", "O 0.82 1.67 0.70 0.07", "O -1.86 -0.13 0.70 0.07", "O 1.04 -1.54 0.70 0.07", "O 1.53 -0.03 -1.60 0.05", "O -0.74 1.34 -1.60 0.05", "O -0.79 -1.31 -1.60 0.05"]}, "spin_on_all_atoms_by_element": {"HSE06": {"Al": 0.03, "Mn": 4.57, "O": 0.4}, "DD-PBE0": {"Al": 0.01, "Mn": 4.6, "O": 0.39}, "r²SCAN": {"Al": 0.03, "Mn": 4.53, "O": 0.45}, "PBEsol": {"Al": 0.04, "Mn": 4.44, "O": 0.52}}, "isotopes": {"⁵⁵Mn": {"I": "5/2", "γ/2π_MHz/T": 10.529, "Q_barn": 0.33, "natural_abundance_percent": 100.0, "tests_on_radicals": {"with pure d spin": {"all_electron_a_in_HSE06_MHz": -291, "VASP's_error_percent": {"HSE06": -9, "r²SCAN": 13, "PBEsol": 0}}}}, "¹⁷O": {"I": "5/2", "γ/2π_MHz/T": -5.774, "Q_barn": -0.0256, "natural_abundance_percent": 0.038, "tests_on_radicals": {"with s-like spin": {"all_electron_a_in_HSE06_MHz": -275, "VASP's_error_percent": {"HSE06": 3, "r²SCAN": 15, "PBEsol": 6}}, "with pure p spin": {"all_electron_a_in_HSE06_MHz": -58.8, "VASP's_error_percent": {"HSE06": 5, "r²SCAN": 69, "PBEsol": 19}}, "VASP's_error_in_b_in_HSE06_percent": 2}}, "²⁷Al": {"I": "5/2", "γ/2π_MHz/T": 11.103, "Q_barn": 0.1466, "natural_abundance_percent": 100.0, "tests_on_radicals": {"with s-like spin": {"all_electron_a_in_HSE06_MHz": 640, "VASP's_error_percent": {"HSE06": -1, "r²SCAN": -5, "PBEsol": 0}}, "with pure p spin": {"all_electron_a_in_HSE06_MHz": -118, "VASP's_error_percent": {"HSE06": 4, "r²SCAN": 11, "PBEsol": -4}}, "VASP's_error_in_b_in_HSE06_percent": 0}}}, "about_the_shells": "No symmetry was imposed on the runs. The approximate point group has those of the crystal's operations that keep the nearby atoms within 0.07 Å (0.2 Å in a flexible network, if its bonds match), and the main spins and their couplings within 15%, in HSE06 or on a mesh if one was run. Spins and tensors are averaged over it, since the supercell and its k-point often have less symmetry than the defect. Where they split like nuclei by more than that, the group found is too low. A shell is the nuclei of one element that lie about as far from the defect's middle and whose principal values match within about 5% of the largest, by symmetry or by chance. Its values are their mean, and its place, neighbours and axis are those of one of them. Only the defect's own atoms, those with the most spin and the most strongly coupled are given, and none that lies nearly as close to the defect's image in the next cell. The values are for one frozen structure, whose spin can be gathered on fewer atoms than ESR finds. A real centre that hops or tunnels between like distortions shows their average, and one on another of the host's sites may differ.", "approximate_point_group": "C3", "shells": [{"nucleus": "⁵⁵Mn", "count": 1, "role": "the defect's own and the one with the most spin in HSE06", "place_Å": "0.00 0.00 0.00", "neighbours": "6 O at 1.99 to 2.21 Å", "spin_on_each_atom": {"HSE06": 4.572, "DD-PBE0": 4.596, "r²SCAN": 4.527, "PBEsol": 4.439}, "spin_in_its_sphere_in_HSE06": {"s": 0.021, "p": 0.034, "d": 4.471}, "isotropic_a_MHz": {"HSE06": -147, "DD-PBE0": -155, "r²SCAN": -120, "PBEsol": -122}, "core's_part_of_a_in_HSE06_MHz": -232, "axial_b_MHz": {"HSE06": -1.26, "DD-PBE0": -1.35, "r²SCAN": -1.35, "PBEsol": -0.99}, "principal_values_in_HSE06_MHz": [-150, -146, -146], "axis_of_b_in_HSE06": "0.00 0.00 1.00", "quadrupole_coupling_eQVzz/h_MHz": {"HSE06": 33.0, "DD-PBE0": 33.5, "r²SCAN": 33.2, "PBEsol": 30.1}, "η_in_HSE06": 0.0}, {"nucleus": "¹⁷O", "count": 3, "place_Å": "1.53 -0.03 -1.60", "from_the_nearest_atom_with_the_most_spin_Å": 2.21, "neighbours": "3 Al at 1.81 to 1.93 Å and 1 Mn at 2.21 Å", "spin_on_each_atom": {"HSE06": 0.05, "DD-PBE0": 0.048, "r²SCAN": 0.055, "PBEsol": 0.063}, "spin_in_its_sphere_in_HSE06": {"s": 0.005, "p": 0.028}, "isotropic_a_MHz": {"HSE06": -8.49, "DD-PBE0": -8.36, "r²SCAN": -9.87, "PBEsol": -9.46}, "core's_part_of_a_in_HSE06_MHz": 0.9, "axial_b_MHz": {"HSE06": -1.65, "DD-PBE0": -1.62, "r²SCAN": -1.78, "PBEsol": -1.81}, "principal_values_in_HSE06_MHz": [-11.8, -6.89, -6.77], "axis_of_b_in_HSE06": "-0.67 0.04 0.74", "quadrupole_coupling_eQVzz/h_MHz": {"HSE06": 2.69, "DD-PBE0": 2.72, "r²SCAN": 2.54, "PBEsol": 2.43}, "η_in_HSE06": 0.68}, {"nucleus": "¹⁷O", "count": 3, "place_Å": "1.04 -1.54 0.70", "from_the_nearest_atom_with_the_most_spin_Å": 1.99, "neighbours": "3 Al at 1.80 to 1.92 Å and 1 Mn at 1.99 Å", "spin_on_each_atom": {"HSE06": 0.072, "DD-PBE0": 0.069, "r²SCAN": 0.08, "PBEsol": 0.091}, "spin_in_its_sphere_in_HSE06": {"s": 0.003, "p": 0.032}, "isotropic_a_MHz": {"HSE06": -6.53, "DD-PBE0": -6.59, "r²SCAN": -8.04, "PBEsol": -6.27}, "core's_part_of_a_in_HSE06_MHz": 1.15, "axial_b_MHz": {"HSE06": -1.23, "DD-PBE0": -1.2, "r²SCAN": -1.33, "PBEsol": -1.29}, "principal_values_in_HSE06_MHz": [-8.98, -5.42, -5.19], "axis_of_b_in_HSE06": "-0.52 0.80 -0.32", "quadrupole_coupling_eQVzz/h_MHz": {"HSE06": 2.12, "DD-PBE0": 2.14, "r²SCAN": 2.03, "PBEsol": 1.94}, "η_in_HSE06": 0.86}, {"nucleus": "²⁷Al", "count": 3, "place_Å": "2.39 -1.41 1.98", "from_the_nearest_atom_with_the_most_spin_Å": 3.41, "neighbours": "6 O at 1.85 to 1.99 Å", "spin_on_each_atom": {"HSE06": 0.003, "DD-PBE0": 0.002, "r²SCAN": 0.003, "PBEsol": 0.004}, "spin_in_its_sphere_in_HSE06": {"s": 0.001, "p": 0.001, "d": 0.001}, "isotropic_a_MHz": {"HSE06": 1.57, "DD-PBE0": 1.23, "r²SCAN": 1.77, "PBEsol": 2.27}, "axial_b_MHz": {"HSE06": 0.56, "DD-PBE0": 0.56, "r²SCAN": 0.57, "PBEsol": 0.58}, "principal_values_in_HSE06_MHz": [2.7, 1.06, 0.96], "axis_of_b_in_HSE06": "0.72 -0.33 0.61", "quadrupole_coupling_eQVzz/h_MHz": {"HSE06": -5.44, "DD-PBE0": -5.49, "r²SCAN": -5.22, "PBEsol": -5.21}, "η_in_HSE06": 0.29}, {"nucleus": "²⁷Al", "count": 3, "place_Å": "-2.41 1.39 1.51", "from_the_nearest_atom_with_the_most_spin_Å": 3.16, "neighbours": "6 O at 1.80 to 2.00 Å", "spin_on_each_atom": {"HSE06": 0.002, "DD-PBE0": 0.002, "r²SCAN": 0.003, "PBEsol": 0.004}, "spin_in_its_sphere_in_HSE06": {"s": 0.001, "p": 0.001, "d": 0.001}, "isotropic_a_MHz": {"HSE06": 1.26, "DD-PBE0": 0.89, "r²SCAN": 1.44, "PBEsol": 1.88}, "axial_b_MHz": {"HSE06": 0.63, "DD-PBE0": 0.63, "r²SCAN": 0.63, "PBEsol": 0.63}, "principal_values_in_HSE06_MHz": [2.52, 0.71, 0.55], "axis_of_b_in_HSE06": "0.72 -0.50 -0.48", "quadrupole_coupling_eQVzz/h_MHz": {"HSE06": -4.22, "DD-PBE0": -4.28, "r²SCAN": -4.05, "PBEsol": -4.03}, "η_in_HSE06": 0.7}, {"nucleus": "²⁷Al", "count": 3, "place_Å": "-0.01 -2.75 -2.36", "from_the_nearest_atom_with_the_most_spin_Å": 3.63, "neighbours": "6 O at 1.81 to 1.98 Å", "spin_on_each_atom": {"HSE06": 0.002, "DD-PBE0": 0.002, "r²SCAN": 0.002, "PBEsol": 0.003}, "spin_in_its_sphere_in_HSE06": {"s": 0.001, "p": 0.001, "d": 0.001}, "isotropic_a_MHz": {"HSE06": 1.12, "DD-PBE0": 0.82, "r²SCAN": 1.3, "PBEsol": 1.73}, "axial_b_MHz": {"HSE06": 0.43, "DD-PBE0": 0.43, "r²SCAN": 0.43, "PBEsol": 0.44}, "principal_values_in_HSE06_MHz": [1.99, 0.76, 0.61], "axis_of_b_in_HSE06": "-0.10 0.78 0.61", "quadrupole_coupling_eQVzz/h_MHz": {"HSE06": -4.16, "DD-PBE0": -4.2, "r²SCAN": -3.99, "PBEsol": -4.0}, "η_in_HSE06": 0.63}, {"nucleus": "²⁷Al", "count": 3, "place_Å": "2.37 -1.37 -0.68", "from_the_nearest_atom_with_the_most_spin_Å": 2.82, "neighbours": "6 O at 1.83 to 2.02 Å", "spin_on_each_atom": {"HSE06": 0.001, "DD-PBE0": 0.0, "r²SCAN": 0.001, "PBEsol": 0.002}, "spin_in_its_sphere_in_HSE06": {"p": -0.001}, "isotropic_a_MHz": {"HSE06": 0.24, "DD-PBE0": -0.12, "r²SCAN": 0.24, "PBEsol": 0.61}, "axial_b_MHz": {"HSE06": 0.83, "DD-PBE0": 0.83, "r²SCAN": 0.82, "PBEsol": 0.82}, "principal_values_in_HSE06_MHz": [1.9, -0.61, -0.57], "axis_of_b_in_HSE06": "0.84 -0.49 -0.24", "quadrupole_coupling_eQVzz/h_MHz": {"HSE06": 1.98, "DD-PBE0": 2.01, "r²SCAN": 1.89, "PBEsol": 1.86}, "η_in_HSE06": 0.48}, {"nucleus": "²⁷Al", "count": 1, "place_Å": "0.00 0.00 -2.76", "from_the_nearest_atom_with_the_most_spin_Å": 2.76, "neighbours": "6 O at 1.90 to 1.93 Å", "spin_on_each_atom": {"HSE06": 0.0, "DD-PBE0": -0.001, "r²SCAN": 0.0, "PBEsol": 0.001}, "spin_in_its_sphere_in_HSE06": {"p": -0.001}, "isotropic_a_MHz": {"HSE06": -0.4, "DD-PBE0": -0.69, "r²SCAN": -0.45, "PBEsol": -0.27}, "axial_b_MHz": {"HSE06": 0.86, "DD-PBE0": 0.87, "r²SCAN": 0.86, "PBEsol": 0.85}, "principal_values_in_HSE06_MHz": [1.33, -1.26, -1.26], "axis_of_b_in_HSE06": "0.00 0.00 1.00", "quadrupole_coupling_eQVzz/h_MHz": {"HSE06": 1.23, "DD-PBE0": 1.25, "r²SCAN": 1.13, "PBEsol": 1.19}, "η_in_HSE06": 0.0}], "agreement_between_methods": {"about": "Each is against HSE06. The overlap is 1 − Σ|s − s′|/Σ(|s| + |s′|) over all atoms, and is 1 where their spins are the same. The counts and the mean are over the shells above that have a principal value of 5 MHz or more in HSE06, and the mean is of the changes' sizes, in the principal value whose axis lies nearest to that of HSE06's largest.", "DD-PBE0": {"overlap_of_the_atoms'_spins": 0.99, "shells_with_the_same_sign_of_a": "3 of 3", "same_strongest_shell": true, "mean_change_in_the_largest_principal_value_percent": 2}, "r²SCAN": {"overlap_of_the_atoms'_spins": 0.99, "shells_with_the_same_sign_of_a": "3 of 3", "same_strongest_shell": true, "mean_change_in_the_largest_principal_value_percent": 17}, "PBEsol": {"overlap_of_the_atoms'_spins": 0.97, "shells_with_the_same_sign_of_a": "3 of 3", "same_strongest_shell": true, "mean_change_in_the_largest_principal_value_percent": 10}}, "host_crystal": {"space_group": "R-3c", "primitive_cell_Å": ["-4.7596 0.0000 0.0000", "2.3798 -4.1219 0.0000", "-2.3798 1.3740 4.3321"], "supercell_matrix": [[-2, -3, -1], [0, 2, -1], [3, 0, -1]], "nearest_image_Å": 12.7}, "run_times": ["a rough start in PBEsol or PBEsol+U, an HSE06 relaxation, and the couplings in HSE06 and then in the three other methods, in VASP (190 atoms): 4,255 s on 16 vCPUs (AMD EPYC)."]}